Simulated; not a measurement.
{"formula": "MoPd3Pt3", "space_group": "P6_3/m", "property": "plasma frequency and Fermi velocity", "method": {"name": "r²SCAN", "program": "The DFT code and BoltzTraP2 26.3.1", "known_error": "In our tests on 28 metals, its plasma frequencies missed the measured ones by 13% in the median and were mostly too high, most of all in the magnets Fe and FeSn, at 1.7 and 2.6 times the measured."}, "notes": ["BoltzTraP2 interpolated the bands from 840 irreducible k-points. The sums over the Fermi surface are at 300 K, without spin–orbit coupling. The plasma frequency is Drude's, unscreened. All electrons are taken to have one mean free path λ, which isn't calculated. Correlations that make electrons heavier are left out."], "structure": {"cell": {"a": 7.348, "c": 4.504}, "sites": [["Mo", "2c", "1/3", "2/3", 0.25], ["Pd", "6h", 0.0563, 0.2437, 0.25], ["Pt", "6h", 0.4784, 0.3827, 0.25]], "relaxed_in": "r²SCAN", "starting_structure": "a calculated one from the Open Quantum Materials Database"}, "values": {"plasma_frequency_eV": 2.55, "rms_fermi_velocity_1e5_m_per_s": 2.44, "resistivity_times_mean_free_path_1e-16_ohm_m2": 20.4, "lowest_plasma_frequency_eV": 2.4, "highest_plasma_frequency_eV": 2.82, "resistivity_times_mean_free_path_along_best_axis_1e-16_ohm_m2": 17.7, "resistivity_times_mean_free_path_along_worst_axis_1e-16_ohm_m2": 22.1}, "ground_state": {"method": "r²SCAN", "program": "dft", "energy_above_hull_meV_per_atom": 0, "magnetic_order": "none"}, "notes_on_the_results": {"notes": ["The plasma frequency is 2.40 eV in the ab plane and 2.82 along c, with a root mean square of 2.55. On their own k-mesh, these sums have 0.63 states per eV and atom at the Fermi level.", "The resistivity times λ is 22.1 × 10⁻¹⁶ Ω m² in the ab plane and 17.7 along c, with a harmonic mean of 20.4."]}, "run_times": {"this_property": ["r²SCAN single point with band energies, 8 runs (14 atoms, 243 k-points): from 9 s (bands at 54 k-points) to 40 s (bands at 320 k-points) on 16 vCPUs, summing to 3.3 min.", "BoltzTraP2, band interpolation and Boltzmann transport, 4 runs (14 atoms, 10 bands): from 3 s (54 irreducible k-points) to 8 s (840 irreducible k-points) on 4 vCPUs (AMD EPYC), summing to 18 s.", "Together these used 54 vCPU-minutes."]}}